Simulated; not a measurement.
{"series": "Exchange of hydroxide, oxide or water for H₃PO₄, to give Mo(VI) with n × phosphate, at a net charge of 0", "what_changes": "the number of ligands, n", "about": "These values are gathered from the members' own records, and the series may have further members that aren't given here. A pair of members is compared in the methods that have both. The methods disagree on it if two put it in opposite orders, each by more than any stated margin, and it's otherwise too close to tell if one is within that margin. Signs are counted likewise. A percentage is null where the mean size is within the margin. Agreement between methods doesn't show that they're right.", "quantities": [{"quantity": "log₁₀ K of exchange, with 12 outer waters", "methods_and_checks": ["Single points in def2-TZVPD and SMD water, with any CCSD(T) in a local approximation (DLPNO) and near its basis limit, on B3LYP-D4's structures and vibrations of the lowest forms that a learned potential proposed, at 25 °C. Any CCSD(T) has ωB97M-V's outer waters. All methods share their arrangements, which scatter by about 6 kJ/mol a solute, so small differences between members may be chance. We found too few measured constants of this sort to check it. As a rough guide, this is the check of our binding constants. Against 553 binding constants that were measured, or follow from measured constants, ωB97M-V's values with 12 outer waters were 2.5 powers of ten off on average (50% of their mean size), with a mean error of +1.8.", {"for": ["n = 1"], "about": "The local approximation can err more for a metal's oxo ions than for other species. On seven such reactions it was within 0.04 eV of canonical CCSD(T) for four, and off by 1.0, 2.2 and 2.3 powers of ten for the rest, the last being for HMnO₄'s pKa with no outer waters, which it puts at −2.0 against the canonical −4.3 (about 50% off)."}], "members": [{"member": "n = 1", "note": "[MoO₂(OH)₂(H₂O)] + H₃PO₄ ⇌ [MoO₂(H₂PO₄)(OH)(H₂O)₂].", "ωB97M-V": 2.9, "PBE0-D3(BJ)": 0.1, "r²SCAN-D4": 0.9}, {"member": "n = 2", "note": "[MoO₂(H₂PO₄)(OH)(H₂O)₂] + H₃PO₄ ⇌ [MoO₂(H₂PO₄)₂(H₂O)₂] + H₂O.", "ωB97M-V": -0.7, "PBE0-D3(BJ)": -1.8, "r²SCAN-D4": -3.2}]}, {"quantity": "log₁₀ K of exchange, with no outer waters", "methods_and_checks": ["Single points in def2-TZVPD and SMD water, with any CCSD(T) in a local approximation (DLPNO) and near its basis limit, on B3LYP-D4's structures and vibrations of the lowest forms that a learned potential proposed, at 25 °C. Each species' form was chosen by ωB97M-V, allowing for outer waters, and so needn't be its lowest without them, or in another method. We found too few measured constants of this sort to check it. As a rough guide, this is the check of our binding constants. Against 553 binding constants that were measured, or follow from measured constants, ωB97M-V's values with no outer waters were 9.3 powers of ten off on average (185% of their mean size), with a mean error of +9.3.", {"for": ["n = 1"], "about": "The local approximation can err more for a metal's oxo ions than for other species. On seven such reactions it was within 0.04 eV of canonical CCSD(T) for four, and off by 1.0, 2.2 and 2.3 powers of ten for the rest, the last being for HMnO₄'s pKa with no outer waters, which it puts at −2.0 against the canonical −4.3 (about 50% off)."}], "members": [{"member": "n = 1", "note": "[MoO₂(OH)₂(H₂O)] + H₃PO₄ ⇌ [MoO₂(H₂PO₄)(OH)(H₂O)₂].", "ωB97M-V": 1.3, "PBE0-D3(BJ)": 0.7, "r²SCAN-D4": 1.3, "LC-ωPBE-D3(BJ)": 1.6}, {"member": "n = 2", "note": "[MoO₂(H₂PO₄)(OH)(H₂O)₂] + H₃PO₄ ⇌ [MoO₂(H₂PO₄)₂(H₂O)₂] + H₂O.", "ωB97M-V": 1.6, "PBE0-D3(BJ)": 1.9, "r²SCAN-D4": 1.3, "LC-ωPBE-D3(BJ)": 2.4}]}, {"quantity": "the product's shortest bond from the centre to that ligand, in Å", "methods_and_checks": ["B3LYP-D4 in C-PCM water, with no outer waters. Each species' form was chosen by ωB97M-V, allowing for outer waters, and so needn't be its lowest without them, or in another method."], "members": [{"member": "n = 1", "note": "In [MoO₂(H₂PO₄)(OH)(H₂O)₂].", "B3LYP-D4": 2.023}, {"member": "n = 2", "note": "In [MoO₂(H₂PO₄)₂(H₂O)₂].", "B3LYP-D4": 1.963}]}]}